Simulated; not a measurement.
{"formula": "CaSc2Cu9", "space_group": "R-3m", "property": "orbital make-up of the electronic states", "method": {"name": "r²SCAN, with Löwdin's projections of the states", "program": "our DFT code", "known_error": "In our tests on 61 crystals, our DFT code and VASP agreed within 0.05 eV on a centre and 1 point on a share nine times in ten, but another choice of orbitals often changes a share by 10 to 60% of itself, and typically moves a centre by 0.1 eV, or by 0.3 for an early metal's d and 0.7 for a metal's p."}, "notes": ["Our DFT code projects the states on free atoms' orbitals, made orthogonal by Löwdin's method, and our own script averages over energy, so counts and shares are approximate.", "A shell's centre is the mean energy of the middle 80% of its filled states, over all its element's atoms, and its marks are the means around their 10% and 90% points. Its count includes its share of the bonds, so a formally empty shell has one too.", "Energies are from the Fermi level, and states are counted down to −12 eV, or −17 for Sc 3d. A shell may have gaps between its marks, so its centre is a mean and needn't be a level. Weight in a distant band can pull a mark far out, and the centre too.", "Densities of states are of both spins, and are converged to about 5%, except beside narrow peaks and in dips. Those at the Fermi level are averaged over about 0.1 eV, so beside a steep edge they take in its tail.", "The empty d shell of Ca is projected on for the shares, and not for the counts.", "The d shells of Ca and Sc are wide enough to take in part of the neighbours' states, so their weight in the filled states and at the Fermi level can be too high."], "caution": "Some of these results are doubtful; see the notes after them.", "structure": {"cell": {"a": 5.021, "c": 24.202}, "sites": [["Ca", "3a", 0, 0, 0], ["Sc", "6c", 0, 0, 0.1439], ["Cu", "3b", 0, 0, 0.5], ["Cu", "6c", 0, 0, 0.3328], ["Cu", "18h", 0.1657, 0.8343, 0.2488]], "relaxed_in": "r²SCAN", "starting_structure": "a calculated one from the Alexandria database"}, "values": {"filled_shells": {"Sc 3d": {"electrons_per_atom": 1.9, "centre_eV": -2.09, "lower_mark_eV": -4.8, "upper_mark_eV": -0.2}, "Cu 3d": {"electrons_per_atom": 9.8, "centre_eV": -3.23, "lower_mark_eV": -4.4, "upper_mark_eV": -2.2}}, "states_at_the_fermi_level_per_eV_per_atom": 0.64, "mean_states_per_eV_per_atom_in_ranges_from_the_fermi_level": {"−1.5 to 0 eV": 0.43, "−0.3 to 0 eV": 0.52, "0 to 0.3 eV": 0.57, "0 to 1.5 eV": 0.71}, "shares_at_the_fermi_level_percent": {"Sc 3d": 36, "Cu 3d": 16, "Ca 3d": 6, "the rest": 43}, "states_at_the_fermi_level_per_eV_per_atom_of_its_element": {"Ca 3d": 0.48, "Sc 3d": 1.37, "Cu 3d": 0.14}}, "ground_state": {"method": "r²SCAN", "program": "our DFT code", "energy_above_hull_meV_per_atom": 22, "magnetic_order": "none"}, "notes_on_the_results": {"notes": ["Within 1.5 eV of the Fermi level the density of states, per eV and atom and averaged over about 0.1 eV, is highest (1.13) at +0.70 eV. Within 1.5 eV of the Fermi level it is lowest (0.29) at −1.20 eV.", "The rest of the states lies in shells that aren't named, such as most elements' outer s, or in no orbital, as between the atoms. At the Fermi level it is so large that the named shells are a poor description. Most metals' empty p shells aren't projected on, so their neighbours' counts and shares take in part of that weight."]}, "run_times": {"this_property": ["Our DFT code, r²SCAN single point with density of states, 2 runs (12 atoms, 8×8×8 k-mesh, 15×15×15 k-mesh for the density of states): 40 to 51 s each on 16 vCPUs.", "Of these, the runs added for the analysis of the shells (methods run: r²SCAN) used 14 vCPU-minutes.", "Of these, the runs added for the analysis of the Fermi level (methods run: r²SCAN) used 11 vCPU-minutes.", "A calculation may also rest on runs that weren't added for it."]}}